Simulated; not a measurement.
{"formula": "RbCuMnCl5", "space_group": "C2/c", "property": "effective masses", "method": {"name": "r²SCAN+U+rVV10 without spin–orbit coupling or phonons, as the bare bands' conductivity masses, averaged over each edge's carriers at 300 K", "program": "The DFT code and BoltzTraP2 26.3.1", "known_error": "We have no test on magnets, whose masses depend strongly on the functional and the U."}, "notes": ["A carrier's mass is the harmonic mean over directions.", "The distance to the next band is the least at one k-point, among the states within 0.1 eV of the edge.", "A density-of-states mass is that of one band with both spins which would hold as many carriers.", "The moments are held in their order, which a real crystal may have lost at 300 K. Another order, even of nearly the same energy, can halve or double a heavy mass.", "These masses can depend strongly on the U, and with the same U two codes differed by a quarter in one of our tests. Real carriers in such a crystal may hop as small polarons, which are left out.", "Coordinates of k are in the reciprocal axes of the conventional cell.", "The remaining notes are on the crystal's structure and ground state.", "r²SCAN binds monovalent Cu in halides too weakly against divalent Cu and the metal, by 0.3 to 0.5 eV for each Cu atom in our tests against measurement. So it makes the real CuCl, CuBr and CuI unstable, and halides with less Cu too stable.", "r²SCAN+U+rVV10 can choose the wrong magnetic order, or give one to a crystal that really has none."], "caution": "Some of these results are doubtful; see the notes after them.", "structure": {"cell": {"a": 7.916, "b": 11.921, "c": 9.158, "beta": 109.88}, "sites": [["Rb", "4e", 0, 0.3358, 0.25], ["Cu", "4e", 0, 0.6771, 0.25], ["Mn", "4a", 0, 0, 0], ["Cl", "4e", 0, 0.0671, 0.25], ["Cl", "8f", 0.0762, 0.2028, 0.5919], ["Cl", "8f", 0.1698, 0.4402, 0.9367]], "relaxed_in": "r²SCAN+U+rVV10 (U = 1.7 eV on Mn)", "starting_structure": "a calculated one from the Alexandria database"}, "values": {"electron_mass_mₑ": 1.8, "electron_masses_by_direction_mₑ": {"at 15° from [101]": 1.1, "along b": 1.9, "at 6° from [10−1]": 4.5}, "electron_density_of_states_mass_mₑ": 2.5, "effective_density_of_conduction_states_at_300_K_per_cm3": 9.8e+19, "conduction_bottom_at": "near k = (0.08, 1, −0.42)", "distance_to_the_next_conduction_band_of_its_spin_eV": 0.0, "distance_to_the_conduction_bottom_of_the_other_spin_eV": 3.53, "hole_mass_mₑ": 0.91, "hole_masses_by_direction_mₑ": {"at 6° from [101]": 0.5, "at 3° from [10−1]": 0.95, "along b": 4.6}, "hole_density_of_states_mass_mₑ": 1.5, "effective_density_of_valence_states_at_300_K_per_cm3": 4.4e+19, "valence_top_at": "near k = (0.43, 0.05, −0.06)", "distance_to_the_next_valence_band_of_its_spin_eV": 0.29, "distance_to_the_valence_top_of_the_other_spin_eV": 0.82}, "ground_state": {"method": "r²SCAN+U+rVV10", "program": "dft", "energy_above_hull_meV_per_atom": 60, "magnetic_order": "ferrimagnetic"}, "notes_on_the_results": {"notes": ["HSE06 puts the valence top at zone-boundary point k = (0.5, 0.5, 0), so the holes' masses may differ from these.", "The gap of these bands, 0.13 eV, is well under HSE06's, 1.23, but HSE06 can overstate the gaps of such compounds, so either may be the nearer.", "The real crystal may be a metal, without these band edges.", "The remaining notes are on the crystal's structure and ground state.", "The crystal has moments on Cu, which has no U, and in our tests on such compounds so narrow a gap in r²SCAN+U+rVV10 was typically a seventh of HSE06's."]}, "run_times": {"this_property": ["r²SCAN+U+rVV10 single point with band energies, 7 runs (16 atoms, 96 k-points, spin-polarised): from 25 s (bands at 2 k-points) to 2.1 min (bands at 320 k-points) on 16 vCPUs (Intel Xeon), summing to 7.8 min.", "BoltzTraP2, band interpolation and Boltzmann transport (16 atoms, 5 bands, 588 irreducible k-points): 28 s on 4 vCPUs (Intel Xeon).", "Together these used 2.1 vCPU-hours."]}}